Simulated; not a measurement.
{"formula": "LiTaO3", "space_group": "P2_13", "property": "orbital make-up of the electronic states", "method": {"name": "r²SCAN, with Löwdin's projections of the states", "program": "our DFT code", "known_error": "In our tests on 61 crystals, our DFT code and VASP agreed within 0.05 eV on a centre and 1 point on a share nine times in ten, but another choice of orbitals often changes a share by 10 to 60% of itself, and typically moves a centre by 0.1 eV, or by 0.3 for an early metal's d and 0.7 for a metal's p."}, "notes": ["Our DFT code projects the states on free atoms' orbitals, made orthogonal by Löwdin's method, and our own script averages over energy, so counts and shares are approximate.", "A shell's centre is the mean energy of the middle 80% of its filled states, over all its element's atoms, and its marks are the means around their 10% and 90% points. Its count includes its share of the bonds, so a formally empty shell has one too.", "What a shell has below the lowest energy that is counted, as in the 2s bands of N, O and F, is left out, so its count can be short.", "Energies are from the valence-band top, and states are counted down to −12 eV. A shell may have gaps between its marks, so its centre is a mean and needn't be a level. Weight in a distant band can pull a mark far out, and the centre too.", "The shares of the highest filled and the lowest empty state are means over any states that are degenerate with them. Those within 0.3 eV can differ, since a flatter band nearby can outweigh that state.", "The rest of the states lies in shells that aren't named, such as most elements' outer s, or in no orbital, as between the atoms. Most metals' empty p shells aren't projected on, so their neighbours' counts and shares take in part of that weight.", "These states are calculated without spin–orbit coupling, which would split Ta 5d.", "The remaining notes are on the crystal's structure and ground state.", "In a wide-gap oxide of Ti, V, Nb, Ta, Mo or W, the gap in r²SCAN is typically 0 to 15% below the measured edge of absorption, by our tests."], "values": {"filled_shells": {"Ta 5d": {"electrons_per_atom": 2.3, "centre_eV": -3.72, "lower_mark_eV": -5.0, "upper_mark_eV": -1.6}, "O 2p": {"electrons_per_atom": 5.0, "centre_eV": -2.25, "lower_mark_eV": -4.6, "upper_mark_eV": -0.3}}, "shares_within_0.3_eV_of_the_valence_band_top_percent": {"O 2p": 97, "Ta 5d": 1, "the rest": 2}, "shares_within_0.3_eV_of_the_conduction_band_bottom_percent": {"Ta 5d": 81, "O 2p": 14, "the rest": 6}, "shares_of_the_highest_filled_state_percent": {"O 2p": 98, "Ta 5d": 1, "the rest": 1}, "shares_of_the_lowest_empty_state_percent": {"Ta 5d": 83, "O 2p": 13, "the rest": 5}}, "structure": {"cell": {"a": 5.975}, "sites": [["Li", "4a", 0.3757, 0.3757, 0.3757], ["Ta", "4a", 0.084, 0.084, 0.084], ["O", "12b", 0.0061, 0.2781, 0.3512]], "relaxed_in": "r²SCAN", "starting_structure": "a calculated one from the Alexandria database"}, "ground_state": {"method": "r²SCAN", "program": "our DFT code", "energy_above_hull_meV_per_atom": 48, "magnetic_order": "none"}, "notes_on_the_results": {"notes": ["The remaining notes are on the crystal's structure and ground state.", "The crystal lies 48 meV per atom above another structure of this formula, a measured one (COD 2101846) in space group R3c."]}, "run_times": {"this_property": ["Our DFT code, r²SCAN single point with density of states (20 atoms, 5×5×5 k-mesh, 10×10×10 k-mesh for the density of states): 20 s on 16 vCPUs (AMD EPYC)."]}}